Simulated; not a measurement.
{"material": "amorphous SiO₂/largely crystalline HfO₂ with an oxide layer of Hg", "family": "dipole layers between amorphous silica and largely crystalline hafnia", "design": {"dopant": "Hg", "codopant": null, "share": 50}, "added_cations_1e14_per_cm2": {"Hg": 7.26}, "method": "Learned potentials made this structure. NEP89 quenched the two films, and PET-MAD relaxed them, and then, with every mass set to 25 u, melted the middle of the stack at 5000 K, held it at 3200 K for 4.5 ps, cooled it to 1400 K in 9 ps and then to 100 K, and relaxed it. r²SCAN at 500 eV (PAW, Γ point, dipole correction) then relaxed it for up to 12 steps, towards 0.12 eV/Å. Atoms tagged 0 stayed where the potentials put them, and those tagged 2 moved as one body. The undoped stacks' and crystalline oxides' values were calculated beforehand in the DFT code, with the same PAW files. A threshold shift is the vacuum step of a blank, which is the same stack with a layer of HfO₂, less this stack's.", "check_against_measurements": "This method missed its check: for six elements, differences between mean shifts were 0.32 V off, where 0.25 was allowed and predicting no change gives 0.44. That supports a large change's direction, and not its size. The other quantities are unchecked. No measured shift was compared for Hg.", "limits": "There is no silicon channel, gate metal or fixed charge, and the layer was put at the interface by hand. The potentials have no explicit long-range electrostatics. PET-MAD's energies favour large dipoles more than r²SCAN's do, so it probably exaggerates differences between layers. The slab's free faces can set its gap. The melt's height is fixed by an assumed volume for each oxide, which the added thickness mostly repeats.", "note": "This is one small glass. Its step scatters from glass to glass by 0.6 to 1.2 V, depending on the layer, so only the mean of many is a prediction. A state's shares are as the DFT code divides it among the atoms, and another division would give other shares.", "zero_of_the_shifts": "The blank only adds HfO₂ to HfO₂, which should shift nothing, yet its vacuum step lies 0.26 ± 0.05 V from that of the stack with no layer, for an unknown cause. So the zero of these shifts is unsure by about that much, and those from the blank were mostly more negative than the measured ones.", "r2SCAN": {"vacuum_step_hafnia_less_silica_eV": 0.398, "slab_gap_eV": 1.441, "highest_filled_state_shares": {"O": 0.94, "Si": 0.0, "Hf": 0.05, "Hg": 0.01}, "lowest_empty_state_shares": {"O": 0.5, "Si": 0.01, "Hf": 0.02, "Hg": 0.46}, "threshold_shift_V": -1.425, "largest_force_left_eV_per_angstrom": 0.276, "dopants": {"Hg": {"effective_coordination_number": 3.22, "oxygen_bond_angstrom": 2.249, "share_of_its_oxygens_on_Si": 0.41, "share_of_its_oxygens_on_Hf": 0.55}}, "Si_O_Si_bridges": 45, "oxygens_on_one_Si": 5, "O_O_bonds": 1}, "structure_from_the_learned_potentials": {"cell_angstrom": [10.5, 10.5, 29.0], "elements": "O Si O Si O O O O O O Si O Si O O O O Si O Si O O O Si O O Si O O O O Si Si Si O O Si O Si O O O O O O O Si Si Si O Si O Si Si O Si O O O O Si O Si Si O O O O O O Si O O Hf O O O O O O O Hf O O Hf O O Hf Hf Hf Hf O O O O O Hf O O O O O Hf O Hf Hf Hf O Hf O Hf Hf O O O Hf O Hf Hf O O O O Hf O O O O O O Hf O O Hf O O Hf O O Hf Hf O O O Hg O Hg O Hg O Hg O Hg Hg O O Hg O Hg O", "tags": "1000110001011011010110111001100111110001110011100010011110000100000001001121121222111222111222112121122121211221121121122122122221122211211222111111111111111111", "positions_angstrom": [[5.403, 3.172, 13.48], [8.499, 0.38, 6.487], [6.005, 5.307, 8.079], [9.253, 5.872, 7.022], [7.498, 4.708, 12.486], [6.996, 3.959, 10.001], [2.183, 1.842, 8.268], [8.112, 10.235, 7.93], [0.698, 2.908, 6.347], [6.356, 8.861, 9.217], [9.8, 2.844, 7.194], [1.564, 2.955, 10.325], [0.983, 1.773, 9.369], [5.594, 0.103, 7.46], [6.265, 5.389, 14.723], [8.852, 1.087, 11.717], [1.512, 9.627, 7.936], [6.514, 8.263, 10.693], [10.091, 1.973, 8.531], [9.216, 6.833, 9.899], [4.441, 4.108, 9.954], [7.318, 10.379, 5.475], [6.811, 0.862, 9.91], [6.036, 4.663, 13.328], [7.384, 9.333, 11.553], [7.854, 5.862, 6.189], [1.434, 7.113, 6.172], [0.148, 10.082, 12.982], [2.869, 8.598, 9.882], [1.994, 0.681, 5.907], [9.397, 4.352, 7.56], [3.849, 4.93, 11.253], [10.483, 0.752, 11.944], [4.85, 1.707, 12.969], [3.568, 1.774, 11.933], [5.075, 8.019, 11.343], [5.011, 2.874, 6.272], [5.503, 6.865, 5.972], [4.252, 7.87, 5.979], [10.062, 7.887, 10.646], [2.755, 8.27, 12.587], [0.647, 0.583, 10.435], [9.069, 6.907, 8.285], [4.816, 9.271, 5.264], [2.764, 4.138, 12.182], [5.077, 5.384, 12.221], [7.708, 5.06, 10.932], [2.5, 8.381, 8.328], [2.096, 2.129, 6.663], [8.59, 2.023, 6.464], [3.442, 7.837, 11.194], [5.71, 4.23, 5.691], [5.738, 3.947, 8.955], [2.178, 2.662, 11.796], [9.243, 5.281, 10.472], [7.376, 0.485, 11.414], [0.883, 2.04, 12.59], [1.685, 7.072, 7.792], [0.053, 6.23, 6.054], [9.991, 10.393, 6.181], [1.025, 9.971, 6.406], [7.423, 6.799, 10.564], [6.66, 10.376, 8.642], [6.28, 5.552, 6.478], [3.852, 8.416, 7.446], [5.303, 1.534, 5.39], [3.381, 3.003, 6.238], [5.571, 2.79, 7.816], [1.128, 8.597, 5.578], [4.305, 0.849, 14.225], [5.718, 0.02, 5.837], [2.946, 6.941, 5.487], [1.086, 0.098, 19.926], [8.063, 9.199, 18.319], [6.412, 9.175, 21.917], [8.356, 8.285, 16.29], [8.096, 7.861, 19.828], [6.41, 3.929, 21.918], [10.291, 6.51, 14.442], [8.162, 3.602, 23.729], [8.162, 8.854, 23.73], [4.66, 5.043, 22.212], [6.398, 10.461, 18.046], [1.158, 2.617, 19.949], [9.896, 1.537, 19.504], [9.911, 9.177, 21.913], [1.168, 1.16, 23.676], [8.161, 10.292, 22.203], [1.208, 4.067, 18.467], [2.87, 1.419, 19.585], [10.114, 7.376, 16.363], [9.914, 1.202, 21.722], [4.662, 1.16, 23.676], [2.908, 3.93, 21.919], [2.845, 2.839, 18.067], [4.768, 8.961, 16.058], [4.662, 10.29, 22.204], [4.67, 0.014, 20.013], [1.159, 3.6, 23.736], [2.974, 0.072, 18.059], [6.381, 7.924, 18.014], [6.411, 6.453, 21.727], [2.91, 7.706, 23.308], [1.003, 8.69, 16.305], [2.91, 2.454, 23.304], [4.514, 4.016, 18.514], [9.911, 2.456, 23.304], [9.934, 8.239, 18.29], [1.329, 9.236, 18.287], [1.157, 8.854, 23.73], [1.161, 5.041, 22.211], [9.894, 6.67, 19.642], [9.802, 0.162, 17.824], [2.914, 1.207, 21.716], [8.177, 0.055, 20.002], [2.955, 6.741, 19.625], [4.657, 3.6, 23.732], [6.494, 6.545, 19.597], [4.673, 9.186, 18.32], [9.914, 3.926, 21.917], [8.154, 1.164, 23.674], [1.072, 5.3, 20.082], [1.167, 6.413, 23.68], [1.16, 10.293, 22.203], [8.229, 5.411, 20.051], [2.916, 6.456, 21.724], [2.91, 9.181, 21.922], [9.911, 6.452, 21.726], [8.163, 6.412, 23.682], [7.963, 2.278, 18.593], [6.372, 1.351, 19.574], [6.409, 1.203, 21.718], [4.662, 8.85, 23.73], [6.412, 7.704, 23.308], [4.722, 7.792, 19.845], [10.372, 5.784, 17.714], [9.911, 7.709, 23.306], [2.946, 5.326, 18.158], [2.976, 8.056, 18.062], [6.409, 2.455, 23.302], [8.163, 5.042, 22.209], [4.661, 6.41, 23.686], [8.481, 2.986, 15.187], [4.69, 5.281, 20.109], [7.484, 4.03, 16.83], [6.196, 1.033, 12.363], [4.924, 1.504, 16.011], [3.157, 6.29, 10.777], [9.547, 4.622, 14.572], [5.642, 2.537, 17.536], [2.104, 4.103, 15.202], [8.134, 2.659, 20.002], [9.382, 1.418, 16.257], [0.068, 7.986, 12.866], [1.235, 7.828, 19.844], [6.198, 5.179, 18.002], [6.283, 7.318, 15.753], [10.272, 2.873, 17.885], [3.644, 8.728, 14.397], [4.673, 2.563, 19.912]]}, "structure_after_r2SCAN": {"cell_angstrom": [10.5, 10.5, 29.0], "elements": "O Si O Si O O O O O O Si O Si O O O O Si O Si O O O Si O O Si O O O O Si Si Si O O Si O Si O O O O O O O Si Si Si O Si O Si Si O Si O O O O Si O Si Si O O O O O O Si O O Hf O O O O O O O Hf O O Hf O O Hf Hf Hf Hf O O O O O Hf O O O O O Hf O Hf Hf Hf O Hf O Hf Hf O O O Hf O Hf Hf O O O O Hf O O O O O O Hf O O Hf O O Hf O O Hf Hf O O O Hg O Hg O Hg O Hg O Hg Hg O O Hg O Hg O", "tags": "1000110001011011010110111001100111110001110011100010011110000100000001001121121222111222111222112121122121211221121121122122122221122211211222111111111111111111", "positions_angstrom": [[5.383, 3.082, 13.341], [8.499, 0.38, 6.487], [6.005, 5.307, 8.079], [9.253, 5.872, 7.022], [7.51, 4.658, 12.441], [7.013, 3.951, 9.965], [2.183, 1.842, 8.268], [8.112, 10.235, 7.93], [0.698, 2.908, 6.347], [6.367, 8.848, 9.181], [9.8, 2.844, 7.194], [1.511, 2.963, 10.302], [0.977, 1.761, 9.359], [5.594, 0.103, 7.46], [6.157, 5.274, 14.632], [8.849, 1.06, 11.688], [1.512, 9.627, 7.936], [6.538, 8.233, 10.65], [10.091, 1.973, 8.531], [9.243, 6.821, 9.902], [4.42, 4.061, 9.904], [7.318, 10.379, 5.475], [6.813, 0.857, 9.902], [6.025, 4.568, 13.234], [7.427, 9.293, 11.496], [7.854, 5.862, 6.189], [1.434, 7.113, 6.172], [0.131, 10.031, 12.926], [2.88, 8.596, 9.874], [1.994, 0.681, 5.907], [9.397, 4.352, 7.56], [3.84, 4.897, 11.196], [10.472, 0.714, 11.902], [4.805, 1.616, 12.886], [3.54, 1.748, 11.828], [5.105, 7.975, 11.289], [5.011, 2.874, 6.272], [5.503, 6.865, 5.972], [4.252, 7.87, 5.979], [10.09, 7.89, 10.616], [2.823, 8.178, 12.573], [0.654, 0.554, 10.4], [9.069, 6.907, 8.285], [4.816, 9.271, 5.264], [2.739, 4.132, 12.12], [5.099, 5.323, 12.12], [7.739, 5.037, 10.906], [2.5, 8.381, 8.328], [2.096, 2.129, 6.663], [8.59, 2.023, 6.464], [3.474, 7.795, 11.16], [5.71, 4.23, 5.691], [5.738, 3.947, 8.955], [2.164, 2.652, 11.754], [9.275, 5.264, 10.453], [7.378, 0.442, 11.4], [0.86, 2.011, 12.535], [1.685, 7.072, 7.792], [0.053, 6.23, 6.054], [9.991, 10.393, 6.181], [1.025, 9.971, 6.406], [7.453, 6.776, 10.531], [6.66, 10.376, 8.642], [6.28, 5.552, 6.478], [3.852, 8.416, 7.446], [5.303, 1.534, 5.39], [3.381, 3.003, 6.238], [5.571, 2.79, 7.816], [1.128, 8.597, 5.578], [4.204, 0.757, 14.106], [5.718, 0.02, 5.837], [2.946, 6.941, 5.487], [1.722, -0.206, 19.447], [8.729, 8.914, 17.922], [7.069, 8.861, 21.463], [9.01, 7.976, 15.789], [8.761, 7.564, 19.402], [7.066, 3.614, 21.464], [10.901, 6.18, 14.021], [8.819, 3.288, 23.275], [8.819, 8.539, 23.276], [5.317, 4.728, 21.758], [7.07, 10.156, 17.627], [1.821, 2.324, 19.521], [10.545, 1.223, 19.067], [10.568, 8.862, 21.46], [1.825, 0.846, 23.223], [8.817, 9.977, 21.75], [1.859, 3.75, 18.034], [3.522, 1.117, 19.154], [10.77, 7.032, 15.944], [10.571, 0.887, 21.269], [5.319, 0.846, 23.222], [3.565, 3.615, 21.465], [3.506, 2.513, 17.608], [5.401, 8.814, 15.69], [5.319, 9.976, 21.751], [5.321, -0.267, 19.554], [1.816, 3.286, 23.283], [3.614, -0.229, 17.61], [7.057, 7.623, 17.586], [7.068, 6.138, 21.273], [3.567, 7.392, 22.854], [1.694, 8.327, 15.819], [3.567, 2.139, 22.85], [5.175, 3.713, 18.066], [10.568, 2.141, 22.851], [10.584, 7.903, 17.816], [1.981, 8.914, 17.855], [1.813, 8.539, 23.277], [1.818, 4.726, 21.757], [10.537, 6.346, 19.208], [10.436, -0.173, 17.354], [3.57, 0.892, 21.262], [8.862, -0.249, 19.545], [3.612, 6.426, 19.175], [5.314, 3.286, 23.278], [7.156, 6.24, 19.165], [5.336, 8.88, 17.903], [10.571, 3.611, 21.464], [8.811, 0.849, 23.22], [1.72, 5.009, 19.628], [1.824, 6.098, 23.226], [1.817, 9.978, 21.749], [8.897, 5.104, 19.582], [3.572, 6.142, 21.27], [3.566, 8.866, 21.468], [10.567, 6.138, 21.273], [8.82, 6.098, 23.228], [8.651, 1.968, 18.147], [7.024, 1.077, 19.125], [7.066, 0.888, 21.264], [5.319, 8.535, 23.276], [7.069, 7.39, 22.855], [5.376, 7.488, 19.407], [11.034, 5.444, 17.249], [10.568, 7.394, 22.852], [3.588, 5.001, 17.706], [3.635, 7.746, 17.612], [7.066, 2.14, 22.848], [8.82, 4.728, 21.755], [5.318, 6.095, 23.232], [9.046, 2.682, 14.76], [5.341, 4.986, 19.642], [8.112, 3.736, 16.383], [6.162, 0.915, 12.333], [5.315, 1.09, 15.809], [3.189, 6.265, 10.686], [10.203, 4.28, 14.184], [6.327, 2.205, 17.14], [2.354, 3.018, 15.036], [8.783, 2.35, 19.569], [9.929, 1.087, 15.809], [0.307, 7.966, 12.829], [1.89, 7.534, 19.39], [6.88, 4.843, 17.594], [7.016, 7.073, 15.383], [10.972, 2.508, 17.42], [3.917, 8.518, 14.351], [5.312, 2.279, 19.478]]}, "run_times": ["melt and quench of 2 cells with the learned potential PET-MAD, 64 runs (160 atoms): 2,447 to 7,797 s each on 4 vCPUs (AMD EPYC, Intel Xeon).", "r²SCAN relaxation, 121 runs (160 atoms): 114 to 1,939 s each on 16 vCPUs (AMD EPYC, Intel Xeon).", "HSE06 single point, 3 runs (160 atoms): 553 to 1,151 s each on 16 vCPUs (AMD EPYC, Intel Xeon)."]}